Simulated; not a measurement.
{"formula": "Sr2Ir4InSb3", "space_group": "P-4m2", "property": "surface energy and work function", "of": {"face": "(0 0 1)", "terminations": ["Sb, with 2 Ir at 1.46 Å beneath it as cut", "Sr, with Ir at 1.27 Å beneath it as cut"]}, "method": {"name": "r²SCAN on a slab", "program": "dft", "known_error": "In our r²SCAN tests, work functions were 0.2 eV too low on average and up to 0.7 (37 faces of 16 crystals), and five elements' mean surface energies within 21% of measurement; compounds' are untested."}, "notes": ["The surface stress is rough: in our test on one face of a metal, it went from 0.8 to 1.9 N/m with the mesh and the thickness.", "The cut breaks 20.2 Sr–Ir (3.55 Å), 20.2 Sr–Sb (3.41 Å) and 5.0 Ir–Sb (2.58 Å) bonds per nm², for the two new faces together.", "The slab's two sides differ, so its energy and stress are their means, and any pair of numbers is in the order of the terminations.", "The slab is bare and stoichiometric. A learned potential (PET-OMat) chose its cut and starting positions, from which r²SCAN relaxed it, with its middle held. A reconstruction may have been missed, and no other thickness was tried.", "The values leave out spin–orbit coupling."], "structure": {"cell": {"a": 4.455, "c": 11.033}, "sites": [["Sr", "2g", 0, 0.5, 0.2504], ["Ir", "1a", 0, 0, 0], ["Ir", "1b", 0.5, 0.5, 0], ["Ir", "2g", 0, 0.5, 0.6342], ["In", "1c", 0.5, 0.5, 0.5], ["Sb", "1d", 0, 0, 0.5], ["Sb", "2g", 0, 0.5, 0.8677]], "relaxed_in": "r²SCAN", "starting_structure": "a calculated one from the Alexandria database", "slab": {"atoms": 10, "thickness_A": 11.0, "surface_cell": {"a": 4.45, "b": 4.45, "gamma": 90.0}}}, "values": {"mean_surface_energy_J_per_m2": 1.05, "work_function_eV": [4.2, 2.13], "mean_tensile_surface_stress_averaged_over_directions_N_per_m": 0.9, "outer_atoms_move_out_from_slab_middle_A": [{"Sb": -0.07}, {"Sr": -0.15}]}, "ground_state": {"method": "r²SCAN", "program": "dft", "energy_above_hull_meV_per_atom": 27, "magnetic_order": "none"}, "run_times": {"this_property": ["The learned potential PET-OMat, first guess at the structure, which DFT may not use (10 atoms): 13 s on 4 vCPUs (AMD EPYC).", "The learned potential PET-OMat, screening and relaxations of candidate slabs, 3 runs (at most 112 atoms): from 39 s (1 face) to 4.8 min (13 faces) on 16 vCPUs (AMD EPYC), summing to 6.7 min.", "r²SCAN relaxation in a fixed cell, 4 runs (cell with vacuum): from 11 s (10 atoms, 81 k-points, 5 steps) to 3.8 min (30 atoms, 36 k-points, 6 steps) on 16 vCPUs, summing to 7.0 min.", "r²SCAN single point, 6 runs: from 24 s (10 atoms, 1,040 k-points) to 2.8 min (30 atoms, 65 k-points, cell with vacuum) on 16 vCPUs, summing to 8.1 min.", "r²SCAN single point (10 atoms, 169 k-points, cell with vacuum): 66 s on 4 vCPUs (Intel Xeon).", "Together these used 5.9 vCPU-hours.", "These runs were for 4 cuts of its faces together."]}}